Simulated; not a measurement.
{"formula": "Rb2W2O7", "space_group": "P2_1/c", "property": "lattice thermal conductivity", "of": {"temperature_K": 300}, "method": {"name": "harmonic phonons by finite displacements in r²SCAN", "program": "Our DFT code for the forces and phonopy 4.13 for the interpolation, with our own scripts for the force constants and sums", "known_error": "In our tests of r²SCAN, 11 of 136 crystals with a measured structure had an imaginary mode, and in 7 crystals whose lowest mode was at 20i to 73i cm⁻¹, VASP's lay within 9 cm⁻¹ of it."}, "notes": ["Wavevectors q are in the reciprocal axes of the conventional cell.", "The values leave out spin–orbit coupling.", "The remaining notes are on the crystal's structure and ground state.", "The gap in r²SCAN is typically 20 to 30% too narrow, by our tests."], "caution": "Some of these results are doubtful; see the notes after them.", "values": {"conductivity_W_per_m_K": null}, "structure": {"cell": {"a": 3.955, "b": 14.24, "c": 6.049, "beta": 90.43}, "sites": [["Rb", "4e", 0.4874, 0.172, 0.1717], ["W", "4e", 0.0575, 0.5622, 0.7837], ["O", "2a", 0, 0, 0], ["O", "4e", 0.006, 0.5779, 0.0871], ["O", "4e", 0.0054, 0.6794, 0.6948], ["O", "4e", 0.491, 0.0532, 0.7236]], "relaxed_in": "r²SCAN", "starting_structure": "a calculated one from the Materials Project"}, "ground_state": {"method": "r²SCAN", "program": "our DFT code", "energy_above_hull_meV_per_atom": 0, "magnetic_order": "none"}, "notes_on_the_results": {"notes": ["No conductivity was calculated, since the Boltzmann equation needs every phonon to be real.", "There are imaginary modes at 2 of the 8 wavevectors that were calculated. The lowest calculated mode is 17i cm⁻¹ at q = (1/2, 0, 1/2). It has 67% of its kinetic energy on O and 30% on Rb. O moves furthest. So the crystal would probably distort at 0 K, unless zero-point motion prevents it. Heat can make such a structure stable, which harmonic phonons can't show.", "The remaining notes are on the crystal's structure and ground state.", "Learned potentials relaxed some other structures of this formula and put them higher, and DFT didn't calculate them, so one may still be lower."]}, "run_times": {"this_property": ["Our DFT code, r²SCAN single point (22 atoms, 64 k-points): 48 s on 4 vCPUs (AMD EPYC).", "Our DFT code, r²SCAN single point, 158 runs: from 7 s (22 atoms, 64 k-points) to 33 s (44 atoms, 32 k-points) on 16 vCPUs (AMD EPYC), summing to 60 min.", "Our DFT code, r²SCAN DFPT permittivity and Born charges with their ground state (22 atoms, 24 k-points, further k-points of its own for the field's response): 28 s on 16 vCPUs (AMD EPYC).", "phonopy, phonon spectrum and thermal properties from given force constants (22 atoms): 7 s on 4 vCPUs (AMD EPYC).", "phonopy, phonon density of states from given force constants (22 atoms): 3 s on 4 vCPUs (AMD EPYC).", "Together these used 16 vCPU-hours."]}}